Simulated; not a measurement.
{"formula": "C9H11Br2NO2", "space_group": "P-1", "property": "effective masses", "method": {"name": "r²SCAN+rVV10 without spin–orbit coupling or phonons, as the bare bands' conductivity masses, averaged over each edge's carriers at 300 K", "program": "The DFT code and BoltzTraP2 26.3.1"}, "notes": ["A carrier's mass is the harmonic mean over directions.", "The distance to the next band is the least at one k-point, among the states within 0.1 eV of the edge.", "A density-of-states mass gives the effective density of states at 300 K, and can lie under the conductivity mass where a band isn't parabolic.", "Values are capped at 50 mₑ. A heavier mass is only rough, and the interpolation's noise can make it far too light.", "Coordinates of k are in the reciprocal axes of the conventional cell.", "The remaining notes are on the crystal's structure and ground state.", "In a crystal of molecules, the gap in r²SCAN+rVV10 was typically 35 to 45% narrower than by G₀W₀ in our tests."], "caution": "Some of these results are doubtful; see the notes after them.", "structure": {"cell": {"a": 6.419, "b": 8.151, "c": 10.263, "alpha": 100.39, "beta": 96.89, "gamma": 112.48}, "sites": [["C", "2i", -0.0025, 0.2586, 0.2666], ["C", "2i", 0.0373, 0.1708, 0.6833], ["C", "2i", 0.0642, 0.0986, 0.2151], ["C", "2i", 0.1405, 0.0209, 0.3338], ["C", "2i", 0.1794, 0.2245, 0.8266], ["C", "2i", 0.2331, 0.8344, 0.6974], ["C", "2i", 0.3509, 0.0067, 0.8144], ["C", "2i", 0.4376, 0.3276, 0.8427], ["C", "2i", 0.5118, 0.1796, 0.7791], ["H", "2i", 0.0437, 0.7382, 0.338], ["H", "2i", 0.1092, 0.2946, 0.8975], ["H", "2i", 0.1441, 0.1651, 0.6081], ["H", "2i", 0.1851, 0.0987, 0.0452], ["H", "2i", 0.2064, 0.8708, 0.6009], ["H", "2i", 0.3303, 0.7506, 0.6874], ["H", "2i", 0.3082, 0.7867, 0.1796], ["H", "2i", 0.4397, 0.9762, 0.8978], ["H", "2i", 0.4834, 0.4439, 0.7967], ["H", "2i", 0.4912, 0.1609, 0.6695], ["H", "2i", 0.5165, 0.3789, 0.9506], ["O", "2i", 0.2424, 0.1358, 0.1454], ["O", "2i", 0.316, 0.1011, 0.4185], ["N", "2i", 0.1566, 0.0485, 0.861], ["Br", "2i", 0.0538, 0.6336, 0.887], ["Br", "2i", 0.2303, 0.4552, 0.4102]], "relaxed_in": "r²SCAN+rVV10", "starting_structure": "a measured one from the Crystallography Open Database"}, "values": {"electron_mass_mₑ": 2.3, "electron_masses_by_direction_mₑ": {"at 5° from [01−1]": 0.83, "at 30° from [111]": 13, "at 17° from [1−1−1]": 30}, "electron_density_of_states_mass_mₑ": 4.8, "effective_density_of_conduction_states_at_300_K_per_cm3": 2.6e+20, "conduction_bottom_at": "zone-boundary point k = (−0.5, 0.5, 0.5)", "distance_to_the_next_conduction_band_eV": 0.24, "hole_mass_mₑ": 13, "hole_masses_by_direction_mₑ": {"at 15° from c": 6.9, "at 8° from a": 12, "normal to the ac plane": "over 50"}, "hole_density_of_states_mass_mₑ": 9.9, "effective_density_of_valence_states_at_300_K_per_cm3": 7.8e+20, "valence_top_at": "zone-boundary point k = (−0.5, 0.5, 0.5)", "distance_to_the_next_valence_band_eV": 0.26}, "ground_state": {"method": "r²SCAN+rVV10", "program": "dft", "energy_above_hull_meV_per_atom": 268, "magnetic_order": "none"}, "notes_on_the_results": {"notes": ["Holes, whose edge lies at the zone-boundary point k = (−0.5, 0.5, 0.5): 6.90 mₑ at 15° from c, 12.1 at 8° from a and 370 normal to the ac plane, with a harmonic mean of 13.0. Their density-of-states mass, with all bands and valleys, is 9.89 mₑ. At the edge's own wavevector, the next band lies 0.40 eV lower. Among the states within 0.1 eV of the edge, that vertical distance falls to about 0.26 eV."], "on_the_method": {"known_error": "We have no test on crystals of molecules or on bands as narrow as its holes', whose masses depend strongly on the functional, and whose real carriers often hop as small polarons."}}, "run_times": {"this_property": ["r²SCAN+rVV10 single point with band energies, 5 runs (50 atoms, 24 k-points): from 13 s (bands at 62 k-points) to 29 s (bands at 320 k-points) on 16 vCPUs (AMD EPYC), summing to 2.0 min.", "BoltzTraP2, band interpolation and Boltzmann transport (50 atoms, 4 bands, 585 irreducible k-points): 5 s on 4 vCPUs (AMD EPYC).", "Together these used 32 vCPU-minutes."]}}